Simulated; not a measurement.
{"formula": "Hg6TiAs4Cl7", "space_group": "Pa-3", "property": "orbital make-up of the electronic states", "method": {"name": "r²SCAN+rVV10, with Löwdin's projections of the states", "program": "our DFT code", "known_error": "In our tests on 61 crystals, our DFT code and VASP agreed within 0.05 eV on a centre and 1 point on a share nine times in ten, but another choice of orbitals often changes a share by 10 to 60% of itself, and typically moves a centre by 0.1 eV, or by 0.3 for an early metal's d and 0.7 for a metal's p."}, "notes": ["Our DFT code projects the states on free atoms' orbitals, made orthogonal by Löwdin's method, and our own script averages over energy, so counts and shares are approximate.", "A shell's centre is the mean energy of the middle 80% of its filled states, over all its element's atoms, and its marks are the means around their 10% and 90% points. Its count includes its share of the bonds, so a formally empty shell has one too.", "Energies are from the valence-band top, and states are counted down to −17 eV. A shell may have gaps between its marks, so its centre is a mean and needn't be a level. Weight in a distant band can pull a mark far out, and the centre too.", "The shares of the highest filled and the lowest empty state are means over any states that are degenerate with them. Those within 0.3 eV can differ, since a flatter band nearby can outweigh that state.", "The rest of the states lies in shells that aren't named, such as most elements' outer s, or in no orbital, as between the atoms. At the lowest empty state it is so large that the named shells are a poor description. Most metals' empty p shells aren't projected on, so their neighbours' counts and shares take in part of that weight.", "These states are calculated without spin–orbit coupling, which would split Hg 5d.", "The remaining notes are on the crystal's structure and ground state.", "Without a U, the gap in r²SCAN+rVV10 of a compound with moments on an open d shell can be several times too narrow.", "r²SCAN+rVV10 can choose the wrong magnetic order, or give one to a crystal that really has none."], "caution": "The crystal's structure or ground state is in some doubt; see the notes after the results.", "structure": {"cell": {"a": 12.104}, "sites": [["Hg", "24d", 0.0474, 0.1847, 0.6984], ["Ti", "4a", 0, 0, 0], ["As", "8c", 0.2341, 0.2341, 0.2341], ["As", "8c", 0.3492, 0.3492, 0.3492], ["Cl", "4b", 0.5, 0.5, 0.5], ["Cl", "24d", 0.04, 0.5478, 0.3089]], "relaxed_in": "r²SCAN+rVV10", "starting_structure": "a calculated one from the Materials Project"}, "values": {"filled_shells": {"Hg 5d": {"electrons_per_atom": 9.9, "centre_eV": -7.48, "lower_mark_eV": -8.3, "upper_mark_eV": -6.8}, "Ti 3d": {"electrons_per_atom": 2.5, "centre_eV": null, "lower_mark_eV": null, "upper_mark_eV": 0.0}, "As 4s": {"electrons_per_atom": 1.7, "centre_eV": -12.18, "lower_mark_eV": -13.9, "upper_mark_eV": -6.1}, "As 4p": {"electrons_per_atom": 3.8, "centre_eV": null, "lower_mark_eV": null, "upper_mark_eV": -2.0}, "Cl 3p": {"electrons_per_atom": 5.6, "centre_eV": -3.7, "lower_mark_eV": -5.4, "upper_mark_eV": -2.3}}, "shares_within_0.3_eV_of_the_valence_band_top_percent": {"Ti 3d": 79, "Cl 3p": 12, "As 4p": 4, "As 4s": 1, "Hg 5d": 1, "the rest": 4}, "shares_within_0.3_eV_of_the_conduction_band_bottom_percent": {"Ti 3d": 31, "As 4p": 18, "As 4s": 13, "Cl 3p": 7, "Hg 5d": 2, "the rest": 30}, "shares_of_the_highest_filled_state_percent": {"Ti 3d": 77, "Cl 3p": 14, "As 4p": 4, "Hg 5d": 1, "As 4s": 1, "the rest": 3}, "shares_of_the_lowest_empty_state_percent": {"As 4s": 21, "As 4p": 13, "Cl 3p": 11, "Ti 3d": 7, "Hg 5d": 1, "the rest": 46}}, "ground_state": {"method": "r²SCAN+rVV10", "program": "our DFT code", "energy_above_hull_meV_per_atom": 0, "magnetic_order": "antiferromagnetic"}, "notes_on_the_results": {"notes": ["Part of Ti 3d lies far down, among the s bands, which pull its lower mark down to −8.5 eV, and can pull its centre too, which comes out at −3.03 eV, so neither is given as a value.", "Part of As 4p lies far down, among the s bands, which pull its lower mark down to −8.7 eV, and can pull its centre too, which comes out at −4.20 eV, so neither is given as a value.", "The remaining notes are on the crystal's structure and ground state.", "In its magnetic order, a distortion shifts atoms by up to 0.02 Å, which is averaged out in the structure that is given.", "The ground state's band edges weren't searched for again with spin–orbit coupling, so its gap with that may be too wide."]}, "run_times": {"this_property": ["Our DFT code, r²SCAN+rVV10 single point with density of states (72 atoms, 3×3×3 k-mesh, 5×5×5 k-mesh for the density of states, spin-polarised): 33 min on 16 vCPUs (Intel Xeon)."]}}